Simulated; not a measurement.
{"material": "TiFe₂Ga on CdSe(000-1)", "family": "metallic compounds on III–V and II–VI semiconductors", "design": {"semiconductor": "CdSe", "face": "(000-1)", "contact": "TiFe2Ga"}, "name": "TiFe₂Ga on CdSe(000-1)", "semiconductor": "CdSe", "semiconductor_face": "(000-1)", "contact": "TiFe2Ga", "contact_structure": "relaxed from COD 1524873", "contact_space_group": "Fm-3m", "spin": "collinear, started from parallel moments", "terminating_element": null, "segregated_element": null, "method": "Periodic cells of alternating semiconductor and contact, each with two interfaces and its own orientation of the contact, which takes the strain. The learned potential PET-MAD chose each cell's endings and arrangement. Our DFT code then relaxed all but the semiconductor's middle in r²SCAN (PAW, 480 eV). A barrier joins r²SCAN's Fermi level to the bulk's HSE06 band edges through the electrostatic potential in that middle, with spin–orbit coupling in the valence edge. It is the named face's, and the interface energy is the mean of that face's and the opposite one's. The interface energy is against the bulk semiconductor and the strained contact, whose strain energy is r²SCAN's, at the chemical potentials given, which are in the middle of any range that is left free, and against the pure element for any added atoms. What any stress in that crystal adds to their difference is taken out. The comparison with measurements doesn't test that strain energy. The interface energy with no reservoir has each cell at the potentials that favour it least, of those that the two crystals allow. A relaxation has settled once its forces are under 0.12 eV/Å and the next step promises under 0.03 eV, or once they are under 0.35 eV/Å and two steps have gained under 0.03 eV.", "check_against_measurements": {"summary": "This method failed its comparison with measurements on such contacts. Against 47 published barriers of cleanly laid contacts on III–V crystals, nearly all pure metals and two on an antimony-covered face, it was 0.30 eV off (root mean square), and 0.19 eV too low on average. The difference between two contacts on one crystal was 0.22 eV off, which is worse than the 0.17 eV of predicting none, though the difference between two semiconductors under one metal did beat that. These compounds, the ordered alloys and interface energies are unchecked. So these values are this method's, and aren't known to be a real contact's.", "properties": {}}, "notes": ["on this polar face the barrier is rough, as the potential's slope in the semiconductor's middle is followed in a straight line to the face", "every interface is clean and at 0 K; the search lets the outer 3 to 4 Å of each crystal mix, which for a reactive metal can take up most or all of the contact, as that may be only 11 Å thick", "the search is short and can miss the lowest arrangement, and the barriers have no image lowering or band bending", "the k-mesh is shifted to leave out the zone's centre, so states at a band's very edge aren't sampled; a negative barrier means that the Fermi level lies in the band, and its size is rough", "VASP supplied the band edges' small steps from the k-mesh to the true extrema, and the spin–orbit shift", "the search could add or remove outer atoms, so the element that meets the contact needn't be the one that usually ends this face", "the comparison with measurements above has no II–VI crystal; in a separate one, electron barriers on ZnS, ZnTe and CdTe were nearly 0.4 eV too low"], "caution": "Some of these results are doubtful; see the notes after them.", "electron_barrier_eV": 0.0, "hole_barrier_eV": 1.41, "hse06_band_gap_eV": 1.41, "interface_energy_J_per_m2": -0.23, "interface_energy_with_no_reservoir_J_per_m2": 0.68, "values_are": "means over the cells", "cells_without_a_result": 0, "barrier_standard_error_eV": 0.14, "barrier_standard_error_is": "from the 0.14 eV by which such a contact's cells usually scatter", "chemical_potentials_against_the_elements_eV": {"Cd": -0.76, "Se": -0.76, "Ti": -0.26, "Fe": -0.13, "Ga": -0.26}, "cells": [{"contact_face": "(111)", "contact_strains_percent": [3.1, 3.1], "area_angstrom2": 49.1, "formula": "Cd20Fe22Ga12Se25Ti15", "electron_barrier_eV": 0.0, "hole_barrier_eV": 1.41, "interface_energy_J_per_m2": -0.23, "rough_electron_barrier_at_the_opposite_face_eV": -0.12, "k_mesh": [4, 4, 1], "largest_force_eV_per_angstrom": 0.059, "relaxation_settled": true, "thickest_mixed_layer_angstrom": 0.0, "contact_atoms": 49, "contact_atoms_over_3.6_angstrom_from_the_semiconductors": 36, "structure_from_the_learned_potential": {"lattice_angstrom": [[6.519, 3.764, 0.0], [-6.519, 3.764, 0.0], [-2.218, -1.251, 40.184]], "species": ["Ti", "Ti", "Ti", "Fe", "Fe", "Fe", "Ga", "Ga", "Ga", "Fe", "Fe", "Ti", "Ti", "Ti", "Se", "Se", "Se", "Se", "Cd", "Cd", "Cd", "Se", "Se", "Se", "Cd", "Cd", "Cd", "Se", "Se", "Se", "Cd", "Cd", "Cd", "Se", "Se", "Se", "Cd", "Cd", "Cd", "Se", "Se", "Se", "Cd", "Cd", "Cd", "Se", "Se", "Se", "Cd", "Cd", "Cd", "Se", "Se", "Se", "Cd", "Cd", "Se", "Se", "Se", "Ti", "Ti", "Ti", "Fe", "Fe", "Ga", "Ga", "Ga", "Fe", "Fe", "Fe", "Ti", "Ti", "Ti", "Fe", "Fe", "Fe", "Ga", "Ga", "Ga", "Fe", "Fe", "Fe", "Ti", "Ti", "Ti", "Fe", "Fe", "Fe", "Ga", "Ga", "Ga", "Fe", "Fe", "Fe"], "cartesian_positions_angstrom": [[2.06, 3.86, -16.311], [-2.311, 3.83, -16.309], [6.434, 3.82, -16.169], [2.048, 6.35, -15.486], [4.229, 2.57, -15.294], [-0.108, 2.59, -15.285], [4.216, 5.099, -14.851], [2.128, 1.43, -14.718], [-0.163, 4.98, -14.713], [-2.487, 3.721, -13.859], [2.062, 4.056, -13.86], [-4.851, 2.814, -13.386], [-0.215, 2.456, -13.038], [4.285, 2.733, -13.043], [3.576, 5.461, -12.356], [6.378, 3.85, -11.941], [-1.375, 4.429, -11.843], [2.0, 2.745, -11.838], [-2.19, 3.797, -9.33], [2.141, 3.769, -9.325], [-6.545, 3.783, -9.23], [2.164, 1.248, -8.424], [-2.219, 1.287, -8.467], [0.005, 5.035, -8.424], [2.173, 1.255, -5.757], [-2.173, 1.255, -5.757], [0.0, 5.018, -5.757], [-2.173, 3.764, -4.877], [0.0, 0.0, -4.877], [2.173, 3.764, -4.877], [-2.173, 3.764, -2.212], [0.0, 0.0, -2.212], [2.173, 3.764, -2.212], [2.173, 1.255, -1.332], [-2.173, 1.255, -1.332], [0.0, 5.018, -1.332], [2.173, 1.255, 1.332], [-2.173, 1.255, 1.332], [0.0, 5.018, 1.332], [-2.173, 3.764, 2.212], [0.0, 0.0, 2.212], [2.173, 3.764, 2.212], [-2.173, 3.764, 4.877], [0.0, 0.0, 4.877], [2.173, 3.764, 4.877], [2.173, 1.255, 5.757], [-2.173, 1.255, 5.757], [0.0, 5.018, 5.757], [2.353, 1.143, 8.392], [-2.176, 1.445, 8.414], [-0.173, 4.914, 8.413], [2.167, 3.74, 9.116], [0.011, 0.006, 9.115], [-2.177, 3.758, 9.605], [2.079, 3.62, 11.649], [0.065, 0.136, 11.649], [0.075, 5.146, 12.816], [4.262, 4.875, 12.821], [1.845, 1.432, 13.334], [2.071, 6.21, 14.363], [4.327, 2.602, 14.377], [-0.353, 2.691, 14.381], [-0.17, 5.111, 15.158], [4.166, 5.087, 15.166], [-2.343, 3.837, 15.894], [2.002, 3.844, 15.886], [6.344, 3.839, 15.894], [2.003, 6.312, 16.568], [4.209, 2.604, 16.582], [-0.21, 2.608, 16.574], [2.011, 1.331, 17.395], [4.176, 5.091, 17.562], [-0.172, 5.099, 17.546], [6.378, 3.858, 18.283], [2.007, 3.801, 18.271], [-2.374, 3.863, 18.29], [-0.174, 2.588, 19.074], [2.006, 6.347, 19.072], [4.184, 2.587, 19.109], [-0.171, 5.097, 19.879], [2.006, 1.329, 19.821], [4.181, 5.092, 19.913], [6.357, 3.845, 20.695], [2.011, 3.838, 20.666], [-2.34, 3.841, 20.699], [-0.157, 2.581, 21.498], [2.012, 6.351, 21.497], [4.172, 2.589, 21.572], [-0.161, 5.093, 22.272], [2.003, 1.317, 22.308], [4.192, 5.108, 22.35], [6.334, 3.828, 23.098], [2.053, 3.811, 23.034], [-2.341, 3.87, 23.102]]}, "structure_relaxed_in_r2scan": {"lattice_angstrom": [[6.519, 3.764, 0.0], [-6.519, 3.764, 0.0], [-2.136, -1.227, 40.891]], "species": ["Ti", "Ti", "Ti", "Fe", "Fe", "Fe", "Ga", "Ga", "Ga", "Fe", "Fe", "Ti", "Ti", "Ti", "Se", "Se", "Se", "Se", "Cd", "Cd", "Cd", "Se", "Se", "Se", "Cd", "Cd", "Cd", "Se", "Se", "Se", "Cd", "Cd", "Cd", "Se", "Se", "Se", "Cd", "Cd", "Cd", "Se", "Se", "Se", "Cd", "Cd", "Cd", "Se", "Se", "Se", "Cd", "Cd", "Cd", "Se", "Se", "Se", "Cd", "Cd", "Se", "Se", "Se", "Ti", "Ti", "Ti", "Fe", "Fe", "Ga", "Ga", "Ga", "Fe", "Fe", "Fe", "Ti", "Ti", "Ti", "Fe", "Fe", "Fe", "Ga", "Ga", "Ga", "Fe", "Fe", "Fe", "Ti", "Ti", "Ti", "Fe", "Fe", "Fe", "Ga", "Ga", "Ga", "Fe", "Fe", "Fe"], "cartesian_positions_angstrom": [[2.014, 3.859, -16.517], [-2.328, 3.864, -16.53], [6.356, 3.886, -16.212], [2.005, 6.381, -15.676], [4.117, 2.579, -15.492], [-0.169, 2.691, -15.424], [4.162, 5.142, -15.053], [2.004, 1.398, -14.89], [-0.204, 5.132, -14.892], [-2.467, 3.822, -13.986], [1.983, 4.016, -13.977], [-4.924, 2.847, -13.352], [-0.319, 2.416, -13.025], [4.279, 2.851, -13.065], [3.609, 5.459, -12.433], [6.36, 3.864, -11.848], [-1.373, 4.482, -11.86], [1.971, 2.726, -11.863], [-2.189, 3.78, -9.389], [2.155, 3.764, -9.376], [-6.528, 3.765, -9.154], [2.194, 1.248, -8.407], [-2.219, 1.285, -8.45], [0.015, 5.0, -8.408], [2.173, 1.255, -5.757], [-2.173, 1.255, -5.757], [0.0, 5.018, -5.757], [-2.173, 3.764, -4.877], [0.0, 0.0, -4.877], [2.173, 3.764, -4.877], [-2.173, 3.764, -2.212], [0.0, 0.0, -2.212], [2.173, 3.764, -2.212], [2.173, 1.255, -1.332], [-2.173, 1.255, -1.332], [0.0, 5.018, -1.332], [2.173, 1.255, 1.332], [-2.173, 1.255, 1.332], [0.0, 5.018, 1.332], [-2.173, 3.764, 2.212], [0.0, 0.0, 2.212], [2.173, 3.764, 2.212], [-2.173, 3.764, 4.877], [0.0, 0.0, 4.877], [2.173, 3.764, 4.877], [2.173, 1.255, 5.757], [-2.173, 1.255, 5.757], [0.0, 5.018, 5.757], [2.329, 1.16, 8.406], [-2.196, 1.462, 8.414], [-0.196, 4.926, 8.412], [2.148, 3.763, 9.103], [-0.017, 0.012, 9.1], [-2.195, 3.771, 9.616], [2.069, 3.671, 11.656], [-0.002, 0.082, 11.656], [0.066, 5.134, 12.865], [4.246, 4.856, 12.883], [1.856, 1.404, 13.146], [2.121, 6.327, 14.318], [4.232, 2.482, 14.358], [-0.283, 2.617, 14.317], [-0.157, 5.083, 15.279], [4.174, 5.049, 15.306], [-2.348, 3.817, 16.003], [2.01, 3.754, 15.958], [6.384, 3.819, 16.004], [2.006, 6.225, 16.661], [4.234, 2.614, 16.717], [-0.211, 2.588, 16.663], [2.006, 1.297, 17.408], [4.208, 5.075, 17.733], [-0.176, 5.054, 17.704], [6.419, 3.827, 18.524], [2.039, 3.735, 18.444], [-2.389, 3.858, 18.534], [-0.181, 2.578, 19.26], [2.025, 6.267, 19.243], [4.233, 2.59, 19.378], [-0.121, 5.072, 20.202], [2.005, 1.282, 19.935], [4.2, 5.118, 20.281], [6.399, 3.824, 21.013], [2.013, 3.791, 20.938], [-2.311, 3.884, 21.026], [-0.155, 2.592, 21.821], [2.076, 6.308, 21.808], [4.216, 2.646, 22.131], [-0.088, 5.106, 22.71], [2.006, 1.323, 22.682], [4.247, 5.183, 22.85], [6.352, 3.842, 23.509], [2.106, 3.847, 23.359], [-2.291, 3.975, 23.511]]}}], "notes_on_the_results": {"notes": ["in cell 1 the two interfaces together are rich in the semiconductor's anions, as the search could choose among a face's endings and add atoms; a real contact with fewer to draw on could have another barrier", "at electron barriers under 0.16 eV the Fermi level is inside r²SCAN's own conduction band, whose electrons may hold the barrier up", "a negative interface energy may mean that the two crystals gain by reacting, or may come from where a free chemical potential was put in its range. The barrier is that of the arrangements found, and another search could give a different one", "the search could add or remove atoms at the chemical potentials given, as if from a reservoir, and the interface energy includes what that gained; had the two crystals been their only source, with pure elements left over, the same cells would give 0.68 J/m², or less if those elements reacted in turn", "the calculated gap is 0.2 to 0.4 eV narrower than the measured one", "the learned potential has no spin; in r²SCAN the moments were started parallel, and some may have turned over; no other start was tried, though another order may lie lower, and the real crystal may be antiferromagnetic or nonmagnetic"]}, "run_times": ["structure search with the learned potential PET-MAD (94 atoms): 723 s on 16 vCPUs (AMD EPYC).", "r²SCAN relaxation in our DFT code (94 atoms): 629 s on 16 vCPUs (AMD EPYC).", "r²SCAN single point in our DFT code (94 atoms): 3,474 s on 16 vCPUs (AMD EPYC).", "r²SCAN relaxation of the bulk contact, strained and unstrained, in our DFT code (4 atoms): 165 s on 4 vCPUs (Intel Xeon)."]}